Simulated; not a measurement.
{"formula": "SrAu6Al", "space_group": "P4/mmm", "property": "Bader charges", "method": {"name": "r²SCAN, with Bader's analysis of the density", "program": "our DFT code", "known_error": "In our tests on over 100 crystals, our DFT code's and VASP's mean charges of an element differed by 0.01 e in the median, and by about 0.3 e at most, in perchlorates, where our DFT code's match a calculation with all the electrons."}, "notes": ["A Bader charge is not an oxidation state: in a salt it's usually smaller, and in an alloy it also counts how the atoms share the space.", "Our own script averages the atoms' charges, and gives any maximum of the density on a bond between two like atoms of a non-metal or metalloid to those atoms.", "Electrons between the atoms, as in an electride, count as an atom's unless the density has a maximum there.", "The values leave out spin–orbit coupling."], "values": {"mean_charges_e": {"Sr": 1.48, "Au": -0.59, "Al": 2.09}, "mean_basin_volumes_Å3": {"Sr": 18.6, "Au": 23.9, "Al": 5.5}}, "structure": {"cell": {"a": 4.164, "c": 9.652}, "sites": [["Sr", "1a", 0, 0, 0], ["Au", "2h", 0.5, 0.5, 0.1381], ["Au", "4i", 0, 0.5, 0.3402], ["Al", "1b", 0, 0, 0.5]], "relaxed_in": "r²SCAN", "starting_structure": "a calculated one from the Alexandria database"}, "ground_state": {"method": "r²SCAN", "program": "our DFT code", "energy_above_hull_meV_per_atom": 57, "magnetic_order": "none"}, "run_times": {"this_property": ["Our DFT code, r²SCAN single point with Bader charges (8 atoms, 576 k-points): 16 s on 4 vCPUs (AMD EPYC)."]}}